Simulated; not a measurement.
{"formula": "KNaSmTaO5", "space_group": "P4/nmm", "property": "point defect", "of": {"defect": "Ba on K's site"}, "method": {"name": "DD-RSH-CAM supercell at one k-point, with the atoms held where r²SCAN left them after a search in PBEsol, and corrected for its size", "program": "VASP 6.6.1, with our DFT code for the band gap and the permittivities, and pydefect 0.10.1 for the correction", "known_error": "Seventeen donors' levels were 0.19 eV from measured ones on average, but the six deeper than 0.1 eV were 0.4 off and the worst 1.7."}, "notes": ["Charges from +1 to −1 were calculated, in a supercell of 72 atoms whose images lie 11.4 Å apart. There, at one mean-value k-point, away from Γ, VASP relaxed eleven defect structures with PBEsol, and then, with r²SCAN, the best at each charge that the defect held. A relaxation stops, often at its first step in the second functional, once it is predicted to gain under 4 meV more in the first or 8 meV in the second, and that gain is counted. One that runs out of steps may have up to 50 meV left. The size correction (after Kumagai and Oba) uses a static permittivity of 12.2 to 12.8 by axis.", "Only the nearest neighbours are listed, so longer bonds may be left out.", "The remaining notes are on the crystal's structure and ground state.", "Sm is calculated as trivalent, with its 4f electrons held in the core, so their moment and levels are left out. Its PAW file is pslibrary's, regenerated with an added f projector that was set by agreement with VASP.", "Sm's empty 4f level may really lie below the conduction band, and narrow the gap.", "The gap in r²SCAN is usually too narrow, unless a real 4f level lies inside it.", "The ground state's values with spin–orbit coupling are our DFT code's without it, plus the changes that VASP finds in r²SCAN, since our DFT code can't add it with our PAW files that hold 4f electrons in the core."], "caution": "Some of these results are doubtful; see the notes after them.", "structure": {"origin_choice": 2, "cell": {"a": 5.691, "c": 8.226}, "sites": [["K", "2a", 0.75, 0.25, 0], ["Na", "2c", 0.25, 0.25, 0.2411], ["Sm", "2b", 0.75, 0.25, 0.5], ["Ta", "2c", 0.25, 0.25, 0.7407], ["O", "2c", 0.25, 0.25, 0.9649], ["O", "8j", 0.0187, 0.0187, 0.6693]], "relaxed_in": "r²SCAN", "starting_structure": "a calculated one from the Materials Project"}, "values": {"host_band_gap_eV": 6.91, "stable_charges": [1, 0], "further_charges_may_be_stable": true, "transition_levels": [{"charges": "+1/0", "above_valence_band_eV": 6.09, "below_conduction_band_eV": 0.82}]}, "ground_state": {"method": "r²SCAN", "program": "our DFT code", "energy_above_hull_meV_per_atom": 0, "magnetic_order_without_4f_moments": "none"}, "notes_on_the_results": {"notes": ["VASP then ran DD-RSH-CAM on two of the defect's structures and on the perfect cell, with the atoms held. Those are the states that were stable in r²SCAN or might become so, and the hybrid hasn't tested any other charge. The valence-band top is the perfect cell's highest level, moved by r²SCAN's step from its k-point to the true top, and the gap of 6.9 eV is DD-RSH-CAM's by our DFT code. These values leave out spin–orbit coupling, which hardly changes the ground state's gap. The 4f electrons of Sm are held in the core, so any band edge, level or trapping that they would bring is left out. DD-RSH-CAM's share of exact exchange falls from 100% at short range to 31% at long range, which is the inverse of the crystal's electronic permittivity, and is half way between at 0.4 Å. Where a band edge is made of d levels whose shell isn't full, DD-RSH-CAM's gap can be far too wide: by 1 to 3 eV in the monoxides from MnO to NiO (Liu et al., 2020, J. Phys.: Condens. Matter 32, 015502). In our tests it is 0.7 eV too wide in TiO₂, whose shell is empty, and in LiCoO₂, whose cobalt has no moment, it is 6.5 eV where HSE06 gives 4.2.", "As the Fermi level rises through the gap, the defect's charge goes from +1 to 0. (+1/0) lies 6.09 eV above the valence-band top and 0.82 eV below the conduction-band bottom. No negative state was found to be stable in the gap (but no starting structure put a second electron into the first one's distortion).", "Counting from the valence-band top, the study from r²SCAN's energies, in HSE06's gap of 5.1 eV, has (+1/0) at 4.32 eV. That puts (+1/0) 0.76 eV below HSE06's conduction-band bottom. That study's energy at a charge of 0 isn't plain r²SCAN's, whose self-interaction tends to spread a carrier. The trapped electron's energy is taken from its orbital, as calculated in the same structure without that carrier. Not all of that study's levels are settled.", "At a charge of +1, it has 12 O at 2.74 to 3.59 Å and 4 Na at 3.41 to 3.64 Å, where K had 12 O at 2.86 to 3.39 Å and 4 Na at 3.47 Å. At a charge of 0, with one unpaired electron and 42% of the atoms' spin on one Ta, it has 8 O at 2.66 to 3.07 Å and 3 Na at 3.38 to 3.59 Å, where K had 12 O at 2.86 to 3.39 Å and 4 Na at 3.47 Å (of which 1 Na is now 3.75 Å away and 4 O are now 3.65 to 3.71 Å away), and lies 0.3 Å off the site.", "With self-interaction taken out, the study in r²SCAN traps an electron 0.76 eV from the conduction-band bottom, at a charge of 0. Methods can differ by half an eV or more on such a carrier, even on one structure.", "At a charge of −1 the extra electrons spread widely from each of the search's usual starting structures that settled in PBEsol, whose conduction band lies too low. So four distorted starting structures were relaxed again at a k-point where that band lies 0.47 eV higher. None gave a settled structure with those electrons localised in the gap. A DX centre isn't ruled out."]}, "run_times": {"this_property": ["Our DFT code, r²SCAN DFPT permittivity and Born charges with their ground state (18 atoms, 36 k-points): 72 s on 16 vCPUs (AMD EPYC).", "Our DFT code, RPA@r²SCAN dielectric matrix at one q-point with its ground state (18 atoms, 2 k-points, 1,112 empty bands, 150 eV screening cutoff): 19 s on 16 vCPUs (Intel Xeon).", "Our DFT code, DD-RSH-CAM single point (18 atoms, 32 k-points): 37 s on 16 vCPUs (Intel Xeon).", "Our DFT code, r²SCAN single point (18 atoms, 36 k-points): 11 s on 4 vCPUs (Intel Xeon).", "Our DFT code, HSE06 single point (18 atoms, 32 k-points): 41 s on 16 vCPUs (Intel Xeon).", "Our DFT code, r²SCAN single point with band energies (18 atoms, 64 k-points, bands at 4 k-points): 17 s on 4 vCPUs (Intel Xeon).", "Our DFT code, r²SCAN DFPT Γ-point phonons, permittivity and Born charges with their ground state (18 atoms, 36 k-points): 3.5 min on 16 vCPUs (AMD EPYC).", "pydefect, finite-size charge corrections, 19 runs: 2 to 4 s each on 4 vCPUs, summing to 46 s.", "Its runs, timed or not, include those on the perfect crystal, and the semilocal search for the defect's structures."]}}